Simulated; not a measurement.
{"formula": "Sr8N4S", "space_group": "F-43m", "property": "band gap under pressure", "method": {"name": "r²SCAN+rVV10, from cells of slightly less and more volume with the shape and atoms relaxed, at 0 K", "program": "dft", "known_error": "In our tests of r²SCAN on nine mostly stiff crystals without moments, the gap's dE/d ln V was on average 1.0 eV from the measured one and its dE/dP 7 meV per GPa, though a soft crystal's error per GPa can be many times that."}, "caution": "Some of these results are doubtful; see the notes after them.", "values": {"gap_slope_with_pressure_meV_per_GPa": null, "gap_slope_with_log_volume_eV": null, "least_direct_gap_slope_with_log_volume_eV": -0.15, "hydrostatic_bulk_modulus_GPa": 43.2}, "structure": {"cell": {"a": 11.255}, "sites": [["Sr", "16e", 0.1434, 0.1434, 0.1434], ["Sr", "16e", 0.6088, 0.6088, 0.6088], ["N", "16e", 0.3766, 0.3766, 0.3766], ["S", "4a", 0, 0, 0]], "relaxed_in": "r²SCAN+rVV10", "starting_structure": "a calculated one from the Alexandria database"}, "ground_state": {"method": "r²SCAN+rVV10", "program": "dft", "energy_above_hull_meV_per_atom": 70, "band_gap_eV": 0.8, "magnetic_order": "none"}, "notes_on_the_results": {"notes": ["With 2% less and more volume (steps of 0.02 in ln V), and the shape and atoms relaxed, the pressure changes by +0.90 and −0.83 GPa, which is a bulk modulus of 43.2 GPa.", "The r²SCAN+rVV10 gap changes by −7 meV when squeezed and by −2 meV when stretched. Those make no single slope. The squeezed side alone gives a dE/d ln V of 0.33 eV and the stretched side −0.10, and neither counts as a result.", "The least direct gap changes by +2 meV when squeezed and by −4 meV when stretched, so its dE/d ln V is −0.15 eV and its dE/dP is 3.5 meV per GPa.", "A slope of under 1 eV in the volume is within the method's error, so even its sign is unsure.", "The remaining notes are on the crystal's structure and ground state.", "At its size, the gap in r²SCAN+rVV10 is typically 20 to 40% too narrow, by our tests, and can be under half the real one."]}, "run_times": {"this_property": ["r²SCAN+rVV10 relaxation in a fixed cell, 3 runs (13 atoms, 5×5×5 k-mesh): from 9 s (2 steps) to 12 s (3 steps) on 16 vCPUs (AMD EPYC), summing to 32 s.", "r²SCAN+rVV10 single point with band energies, 3 runs (13 atoms, 4×4×4 k-mesh, bands at 10 k-points): 16 to 17 s each on 4 vCPUs (AMD EPYC), summing to 50 s.", "Together these used 12 vCPU-minutes."]}}